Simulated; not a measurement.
{"formula": "Tl2Mg3Br8", "space_group": "C2/m", "property": "effective masses", "method": {"name": "r²SCAN+rVV10 without spin–orbit coupling or phonons, as the bare bands' conductivity masses, averaged over each edge's carriers at 300 K", "program": "The DFT code and BoltzTraP2 26.3.1", "known_error": "Without spin–orbit coupling, masses in compounds of Tl, Pb, Bi, Po or At can be far off, and in our tests on two lead chalcogenides were about four times the measured ones or more."}, "notes": ["A carrier's mass is the harmonic mean over directions.", "The distance to the next band is the least at one k-point, among the states within 0.1 eV of the edge.", "Spin–orbit coupling on its heavy atoms can change the masses markedly.", "Coordinates of k are in the reciprocal axes of the conventional cell.", "The remaining notes are on the crystal's structure and ground state.", "Without spin–orbit coupling, the gap in r²SCAN+rVV10 of a halide of Tl or Pb is typically about 10% too narrow.", "With spin–orbit coupling a gap in r²SCAN+rVV10 is usually too narrow, so it needn't be nearer the real one than the gap without."], "values": {"electron_mass_mₑ": 1.4, "electron_masses_by_direction_mₑ": {"at 12° from the normal to the bc plane": 0.74, "at 12° from c": 1.6, "along b": 4.3}, "electron_density_of_states_mass_mₑ": 3.2, "effective_density_of_conduction_states_at_300_K_per_cm3": 1.4e+20, "conduction_bottom_at": "near k = (0.59, 0.04, −0.35)", "distance_to_the_next_conduction_band_eV": 0.09, "hole_mass_mₑ": 1.0, "hole_masses_by_direction_mₑ": {"at 12° from a": 0.54, "at 12° from the normal to the ab plane": 1.5, "along b": 2.9}, "hole_density_of_states_mass_mₑ": 1.9, "effective_density_of_valence_states_at_300_K_per_cm3": 6.5e+19, "valence_top_at": "near k = (1, 0.24, 0)", "distance_to_the_next_valence_band_eV": 0.41}, "structure": {"cell": {"a": 15.871, "b": 7.833, "c": 6.838, "beta": 106.87}, "sites": [["Tl", "4i", 0.2613, 0, 0.8351], ["Mg", "2a", 0, 0, 0], ["Mg", "4h", 0, 0.2597, 0.5], ["Br", "4i", 0.098, 0, 0.397], ["Br", "4i", 0.3932, 0, 0.5551], ["Br", "8j", 0.0952, 0.2382, 0.8909]], "relaxed_in": "r²SCAN+rVV10", "starting_structure": "a calculated one from the Alexandria database"}, "ground_state": {"method": "r²SCAN+rVV10", "program": "dft", "energy_above_hull_meV_per_atom": 49, "magnetic_order": "none"}, "run_times": {"this_property": ["r²SCAN+rVV10 single point with band energies, 6 runs (13 atoms, 30 k-points): from 4 s (bands at 44 k-points) to 23 s (bands at 238 k-points) on 16 vCPUs, summing to 1.7 min.", "r²SCAN+rVV10 single point with band energies (13 atoms, 30 k-points, bands at 2 k-points): 13 s on 4 vCPUs (Intel Xeon).", "BoltzTraP2, band interpolation and Boltzmann transport (13 atoms, 6 bands, 564 irreducible k-points): 18 s on 4 vCPUs (AMD EPYC).", "Together these used 29 vCPU-minutes."]}}